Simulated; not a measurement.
{"series": "A radical breaks one of a surface atom's bonds (the surface: Si(110), with one F on each top Si atom; the site: 1; the bond: to *Si (a back bond); the atom's end groups: F₃; the atom's bonds to the solid: 1; the atom that the radical attacks: the reacting one; the earlier steps: 2 × F₂)", "what_changes": "the etchant", "about": "These values are gathered from the members' own records, and the series may have further members that aren't given here. A pair of members is compared in the methods that have both. The methods disagree on it if two put it in opposite orders, each by more than any stated margin, and it's otherwise too close to tell if one is within that margin. Signs are counted likewise. A percentage is null where the mean size is within the margin. Agreement between methods doesn't show that they're right.", "quantities": [{"quantity": "the barrier from the lowest earlier minimum on the surface to the saddle, in eV", "methods_and_checks": [{"for": ["Br", "Cl"], "about": "Plane-wave PAW DFT on slabs in the DFT code, with no zero-point terms. A learned potential proposed the structures, r²SCAN+rVV10 converged them, and any other method is a single point on those. For five abstractions of H from silanes and germane by H or Br atoms in the gas, whose measured activation energies are 0.03 to 0.22 eV, r²SCAN+rVV10 and HSE06-D3(BJ) gave no barrier, and CCSD(T) on r²SCAN+rVV10's paths was 67% too low, so all missed our mark. The highest step of one atom's removal didn't predict the measured activation energies of eight whole etches of Si and SiO₂, and missed our mark. Three of those, all by halogens or their atoms, had a stage for which no path to a stable product was found, and the other five were off by 0.8 eV on average (about 80%). RPBE has no dispersion term, so can put a state that dispersion binds, as it does a large adsorbed molecule, far too high. The methods' agreement is therefore also counted without it. A value “on a cluster” is a hybrid's on the slab, corrected to the named method on a cluster that is cut from it, and so isn't independent of that hybrid's."}, {"for": ["F"], "about": "Plane-wave PAW DFT on slabs in the DFT code, with no zero-point terms. A learned potential proposed the structures, r²SCAN+rVV10 converged them, and any other method is a single point on those. For five abstractions of H from silanes and germane by H or Br atoms in the gas, whose measured activation energies are 0.03 to 0.22 eV, r²SCAN+rVV10 and HSE06-D3(BJ) gave no barrier, and CCSD(T) on r²SCAN+rVV10's paths was 67% too low, so all missed our mark. The highest step of one atom's removal didn't predict the measured activation energies of eight whole etches of Si and SiO₂, and missed our mark. Three of those, all by halogens or their atoms, had a stage for which no path to a stable product was found, and the other five were off by 0.8 eV on average (about 80%). RPBE has no dispersion term, so can put a state that dispersion binds, as it does a large adsorbed molecule, far too high. The methods' agreement is therefore also counted without it."}], "members": [{"member": "Br", "note": "Its own record lists a doubt. Earlier steps left its group in a pit, and the value includes the relief of any strain there.", "r²SCAN+rVV10": 0.43, "CCSD(T) on a cluster": 0.81, "HSE06-D3(BJ)": 0.71, "rev-vdW-DF2": 0.3, "RPBE": 0.53, "ωB97M-V on a cluster": 0.74}, {"member": "Cl", "note": "Its own record lists a doubt. Earlier steps left its group in a pit, and the value includes the relief of any strain there.", "r²SCAN+rVV10": 0.21, "CCSD(T) on a cluster": 0.55, "HSE06-D3(BJ)": 0.48, "rev-vdW-DF2": 0.13, "RPBE": 0.33, "ωB97M-V on a cluster": 0.5}, {"member": "F", "note": "A path with no barrier was found. Earlier steps left its group in a pit, and the value includes the relief of any strain there."}], "agreement": {"margin": 0.03, "all methods but CCSD(T) on a cluster and RPBE and ωB97M-V on a cluster": {"on_each_member's_sign": {"agree": 2, "disagree": 0}, "on_each_pair's_order": {"agree": 1, "disagree": 0}}, "all methods": {"on_each_member's_sign": {"agree": 2, "disagree": 0}, "on_each_pair's_order": {"agree": 1, "disagree": 0}}, "HSE06-D3(BJ) against r²SCAN+rVV10": {"on_each_member's_sign": {"agree": 2, "disagree": 0}, "on_each_pair's_order": {"agree": 1, "disagree": 0}, "mean_difference": 0.275, "mean_absolute_difference_as_percent_of_the_mean_size": 85.9, "mean_absolute_difference_in_changes_between_members_as_percent_of_their_mean_size": 4.5}, "rev-vdW-DF2 against r²SCAN+rVV10": {"on_each_member's_sign": {"agree": 2, "disagree": 0}, "on_each_pair's_order": {"agree": 1, "disagree": 0}, "mean_difference": -0.105, "mean_absolute_difference_as_percent_of_the_mean_size": 32.8, "mean_absolute_difference_in_changes_between_members_as_percent_of_their_mean_size": 22.7}, "CCSD(T) on a cluster against r²SCAN+rVV10": {"on_each_member's_sign": {"agree": 2, "disagree": 0}, "on_each_pair's_order": {"agree": 1, "disagree": 0}, "mean_difference": 0.36, "mean_absolute_difference_as_percent_of_the_mean_size": 112.5, "mean_absolute_difference_in_changes_between_members_as_percent_of_their_mean_size": 18.2}, "RPBE against r²SCAN+rVV10": {"on_each_member's_sign": {"agree": 2, "disagree": 0}, "on_each_pair's_order": {"agree": 1, "disagree": 0}, "mean_difference": 0.11, "mean_absolute_difference_as_percent_of_the_mean_size": 34.4, "mean_absolute_difference_in_changes_between_members_as_percent_of_their_mean_size": 9.1}, "ωB97M-V on a cluster against r²SCAN+rVV10": {"on_each_member's_sign": {"agree": 2, "disagree": 0}, "on_each_pair's_order": {"agree": 1, "disagree": 0}, "mean_difference": 0.3, "mean_absolute_difference_as_percent_of_the_mean_size": 93.8, "mean_absolute_difference_in_changes_between_members_as_percent_of_their_mean_size": 9.1}}}, {"quantity": "the largest rise on the whole way from the reactants to the products, any desorption included, in eV", "methods_and_checks": [{"for": ["Br", "Cl"], "about": "Plane-wave PAW DFT on slabs in the DFT code, with no zero-point terms. A learned potential proposed the structures, r²SCAN+rVV10 converged them, and any other method is a single point on those. For five abstractions of H from silanes and germane by H or Br atoms in the gas, whose measured activation energies are 0.03 to 0.22 eV, r²SCAN+rVV10 and HSE06-D3(BJ) gave no barrier, and CCSD(T) on r²SCAN+rVV10's paths was 67% too low, so all missed our mark. The highest step of one atom's removal didn't predict the measured activation energies of eight whole etches of Si and SiO₂, and missed our mark. Three of those, all by halogens or their atoms, had a stage for which no path to a stable product was found, and the other five were off by 0.8 eV on average (about 80%). RPBE has no dispersion term, so can put a state that dispersion binds, as it does a large adsorbed molecule, far too high. The methods' agreement is therefore also counted without it. A value “on a cluster” is a hybrid's on the slab, corrected to the named method on a cluster that is cut from it, and so isn't independent of that hybrid's."}, {"for": ["F"], "about": "Plane-wave PAW DFT on slabs in the DFT code, with no zero-point terms. A learned potential proposed the structures, r²SCAN+rVV10 converged them, and any other method is a single point on those. For five abstractions of H from silanes and germane by H or Br atoms in the gas, whose measured activation energies are 0.03 to 0.22 eV, r²SCAN+rVV10 and HSE06-D3(BJ) gave no barrier, and CCSD(T) on r²SCAN+rVV10's paths was 67% too low, so all missed our mark. The highest step of one atom's removal didn't predict the measured activation energies of eight whole etches of Si and SiO₂, and missed our mark. Three of those, all by halogens or their atoms, had a stage for which no path to a stable product was found, and the other five were off by 0.8 eV on average (about 80%). RPBE has no dispersion term, so can put a state that dispersion binds, as it does a large adsorbed molecule, far too high. The methods' agreement is therefore also counted without it."}], "members": [{"member": "Br", "note": "Its own record lists a doubt. Earlier steps left its group in a pit, and the value includes the relief of any strain there.", "r²SCAN+rVV10": 0.43, "CCSD(T) on a cluster": 0.81, "HSE06-D3(BJ)": 0.71, "rev-vdW-DF2": 0.3, "RPBE": 0.58, "ωB97M-V on a cluster": 0.74}, {"member": "Cl", "note": "Its own record lists a doubt. Earlier steps left its group in a pit, and the value includes the relief of any strain there.", "r²SCAN+rVV10": 0.38, "HSE06-D3(BJ)": 0.48, "rev-vdW-DF2": 0.22, "RPBE": 0.33}, {"member": "F", "note": "No saddle was found. Its own record lists a doubt. Earlier steps left its group in a pit, and the value includes the relief of any strain there.", "r²SCAN+rVV10": 0.37, "HSE06-D3(BJ)": 0.26, "rev-vdW-DF2": 0.2, "RPBE": 0.0}], "agreement": {"margin": 0.03, "all methods but CCSD(T) on a cluster and RPBE and ωB97M-V on a cluster": {"on_each_member's_sign": {"agree": 3, "disagree": 0}, "on_each_pair's_order": {"agree": 2, "disagree": 0, "too_close_to_tell": 1}}, "all methods": {"on_each_member's_sign": {"agree": 2, "disagree": 0, "too_close_to_tell": 1}, "on_each_pair's_order": {"agree": 2, "disagree": 0, "too_close_to_tell": 1}}, "HSE06-D3(BJ) against r²SCAN+rVV10": {"on_each_member's_sign": {"agree": 3, "disagree": 0}, "on_each_pair's_order": {"agree": 2, "disagree": 0, "too_close_to_tell": 1}, "mean_difference": 0.09, "mean_absolute_difference_as_percent_of_the_mean_size": 41.5, "mean_absolute_difference_in_changes_between_members_as_percent_of_their_mean_size": 650.0}, "rev-vdW-DF2 against r²SCAN+rVV10": {"on_each_member's_sign": {"agree": 3, "disagree": 0}, "on_each_pair's_order": {"agree": 2, "disagree": 0, "too_close_to_tell": 1}, "mean_difference": -0.153, "mean_absolute_difference_as_percent_of_the_mean_size": 39.0, "mean_absolute_difference_in_changes_between_members_as_percent_of_their_mean_size": 66.7}, "RPBE against r²SCAN+rVV10": {"on_each_member's_sign": {"agree": 2, "disagree": 0, "too_close_to_tell": 1}, "on_each_pair's_order": {"agree": 2, "disagree": 0, "too_close_to_tell": 1}, "mean_difference": -0.09, "mean_absolute_difference_as_percent_of_the_mean_size": 48.3, "mean_absolute_difference_in_changes_between_members_as_percent_of_their_mean_size": 866.7}}}, {"quantity": "the saddle's energy from the gas, in eV", "methods_and_checks": [{"for": ["Br", "Cl"], "about": "Plane-wave PAW DFT on slabs in the DFT code, with no zero-point terms. A learned potential proposed the structures, r²SCAN+rVV10 converged them, and any other method is a single point on those. For five abstractions of H from silanes and germane by H or Br atoms in the gas, whose measured activation energies are 0.03 to 0.22 eV, r²SCAN+rVV10 and HSE06-D3(BJ) gave no barrier, and CCSD(T) on r²SCAN+rVV10's paths was 67% too low, so all missed our mark. The highest step of one atom's removal didn't predict the measured activation energies of eight whole etches of Si and SiO₂, and missed our mark. Three of those, all by halogens or their atoms, had a stage for which no path to a stable product was found, and the other five were off by 0.8 eV on average (about 80%). RPBE has no dispersion term, so can put a state that dispersion binds, as it does a large adsorbed molecule, far too high. The methods' agreement is therefore also counted without it. A value “on a cluster” is a hybrid's on the slab, corrected to the named method on a cluster that is cut from it, and so isn't independent of that hybrid's."}, {"for": ["F"], "about": "Plane-wave PAW DFT on slabs in the DFT code, with no zero-point terms. A learned potential proposed the structures, r²SCAN+rVV10 converged them, and any other method is a single point on those. For five abstractions of H from silanes and germane by H or Br atoms in the gas, whose measured activation energies are 0.03 to 0.22 eV, r²SCAN+rVV10 and HSE06-D3(BJ) gave no barrier, and CCSD(T) on r²SCAN+rVV10's paths was 67% too low, so all missed our mark. The highest step of one atom's removal didn't predict the measured activation energies of eight whole etches of Si and SiO₂, and missed our mark. Three of those, all by halogens or their atoms, had a stage for which no path to a stable product was found, and the other five were off by 0.8 eV on average (about 80%). RPBE has no dispersion term, so can put a state that dispersion binds, as it does a large adsorbed molecule, far too high. The methods' agreement is therefore also counted without it."}], "members": [{"member": "Br", "note": "Its own record lists a doubt. Earlier steps left its group in a pit, and the value includes the relief of any strain there.", "r²SCAN+rVV10": 0.27, "CCSD(T) on a cluster": 0.67, "HSE06-D3(BJ)": 0.55, "rev-vdW-DF2": 0.14, "RPBE": 0.58, "ωB97M-V on a cluster": 0.58}, {"member": "Cl", "note": "Its own record lists a doubt. Earlier steps left its group in a pit, and the value includes the relief of any strain there.", "r²SCAN+rVV10": 0.07, "CCSD(T) on a cluster": 0.45, "HSE06-D3(BJ)": 0.38, "rev-vdW-DF2": -0.08, "RPBE": 0.31, "ωB97M-V on a cluster": 0.38}, {"member": "F", "note": "A path with no barrier was found. Earlier steps left its group in a pit, and the value includes the relief of any strain there."}], "agreement": {"margin": 0.03, "all methods but CCSD(T) on a cluster and RPBE and ωB97M-V on a cluster": {"on_each_member's_sign": {"agree": 1, "disagree": 1}, "on_each_pair's_order": {"agree": 1, "disagree": 0}}, "all methods": {"on_each_member's_sign": {"agree": 1, "disagree": 1}, "on_each_pair's_order": {"agree": 1, "disagree": 0}}, "HSE06-D3(BJ) against r²SCAN+rVV10": {"on_each_member's_sign": {"agree": 2, "disagree": 0}, "on_each_pair's_order": {"agree": 1, "disagree": 0}, "mean_difference": 0.295, "mean_absolute_difference_as_percent_of_the_mean_size": 173.5, "mean_absolute_difference_in_changes_between_members_as_percent_of_their_mean_size": 15.0}, "rev-vdW-DF2 against r²SCAN+rVV10": {"on_each_member's_sign": {"agree": 1, "disagree": 1}, "on_each_pair's_order": {"agree": 1, "disagree": 0}, "mean_difference": -0.14, "mean_absolute_difference_as_percent_of_the_mean_size": 82.4, "mean_absolute_difference_in_changes_between_members_as_percent_of_their_mean_size": 10.0}, "CCSD(T) on a cluster against r²SCAN+rVV10": {"on_each_member's_sign": {"agree": 2, "disagree": 0}, "on_each_pair's_order": {"agree": 1, "disagree": 0}, "mean_difference": 0.39, "mean_absolute_difference_as_percent_of_the_mean_size": 229.4, "mean_absolute_difference_in_changes_between_members_as_percent_of_their_mean_size": 10.0}, "RPBE against r²SCAN+rVV10": {"on_each_member's_sign": {"agree": 2, "disagree": 0}, "on_each_pair's_order": {"agree": 1, "disagree": 0}, "mean_difference": 0.275, "mean_absolute_difference_as_percent_of_the_mean_size": 161.8, "mean_absolute_difference_in_changes_between_members_as_percent_of_their_mean_size": 35.0}, "ωB97M-V on a cluster against r²SCAN+rVV10": {"on_each_member's_sign": {"agree": 2, "disagree": 0}, "on_each_pair's_order": {"agree": 1, "disagree": 0}, "mean_difference": 0.31, "mean_absolute_difference_as_percent_of_the_mean_size": 182.4, "mean_absolute_difference_in_changes_between_members_as_percent_of_their_mean_size": 0.0}}}, {"quantity": "the adsorption energy, in eV", "methods_and_checks": ["Plane-wave PAW DFT on slabs in the DFT code, with no zero-point terms. A learned potential proposed the structures, r²SCAN+rVV10 converged them, and any other method is a single point on those. For five abstractions of H from silanes and germane by H or Br atoms in the gas, whose measured activation energies are 0.03 to 0.22 eV, r²SCAN+rVV10 and HSE06-D3(BJ) gave no barrier, and CCSD(T) on r²SCAN+rVV10's paths was 67% too low, so all missed our mark. The highest step of one atom's removal didn't predict the measured activation energies of eight whole etches of Si and SiO₂, and missed our mark. Three of those, all by halogens or their atoms, had a stage for which no path to a stable product was found, and the other five were off by 0.8 eV on average (about 80%). RPBE has no dispersion term, so can put a state that dispersion binds, as it does a large adsorbed molecule, far too high. The methods' agreement is therefore also counted without it. A value “on a cluster” is a hybrid's on the slab, corrected to the named method on a cluster that is cut from it, and so isn't independent of that hybrid's."], "members": [{"member": "Br", "note": "Its own record lists a doubt. Earlier steps left its group in a pit, and the value includes the relief of any strain there.", "r²SCAN+rVV10": -0.16, "CCSD(T) on a cluster": -0.15, "HSE06-D3(BJ)": -0.16, "rev-vdW-DF2": -0.16, "RPBE": 0.04, "ωB97M-V on a cluster": -0.16}, {"member": "Cl", "note": "Its own record lists a doubt. Earlier steps left its group in a pit, and the value includes the relief of any strain there.", "r²SCAN+rVV10": -0.14, "CCSD(T) on a cluster": -0.1, "HSE06-D3(BJ)": -0.11, "rev-vdW-DF2": -0.2, "RPBE": -0.02, "ωB97M-V on a cluster": -0.11}], "agreement": {"margin": 0.03, "all methods but CCSD(T) on a cluster and RPBE and ωB97M-V on a cluster": {"on_each_member's_sign": {"agree": 2, "disagree": 0}, "on_each_pair's_order": {"agree": 0, "disagree": 1}}, "all methods": {"on_each_member's_sign": {"agree": 0, "disagree": 1, "too_close_to_tell": 1}, "on_each_pair's_order": {"agree": 0, "disagree": 1}}, "HSE06-D3(BJ) against r²SCAN+rVV10": {"on_each_member's_sign": {"agree": 2, "disagree": 0}, "on_each_pair's_order": {"agree": 0, "disagree": 0, "too_close_to_tell": 1}, "mean_difference": 0.015, "mean_absolute_difference_as_percent_of_the_mean_size": 10.0, "mean_absolute_difference_in_changes_between_members_as_percent_of_their_mean_size": null}, "rev-vdW-DF2 against r²SCAN+rVV10": {"on_each_member's_sign": {"agree": 2, "disagree": 0}, "on_each_pair's_order": {"agree": 0, "disagree": 0, "too_close_to_tell": 1}, "mean_difference": -0.03, "mean_absolute_difference_as_percent_of_the_mean_size": 20.0, "mean_absolute_difference_in_changes_between_members_as_percent_of_their_mean_size": null}, "CCSD(T) on a cluster against r²SCAN+rVV10": {"on_each_member's_sign": {"agree": 2, "disagree": 0}, "on_each_pair's_order": {"agree": 0, "disagree": 0, "too_close_to_tell": 1}, "mean_difference": 0.025, "mean_absolute_difference_as_percent_of_the_mean_size": 16.7, "mean_absolute_difference_in_changes_between_members_as_percent_of_their_mean_size": null}, "RPBE against r²SCAN+rVV10": {"on_each_member's_sign": {"agree": 0, "disagree": 1, "too_close_to_tell": 1}, "on_each_pair's_order": {"agree": 0, "disagree": 0, "too_close_to_tell": 1}, "mean_difference": 0.16, "mean_absolute_difference_as_percent_of_the_mean_size": 106.7, "mean_absolute_difference_in_changes_between_members_as_percent_of_their_mean_size": null}, "ωB97M-V on a cluster against r²SCAN+rVV10": {"on_each_member's_sign": {"agree": 2, "disagree": 0}, "on_each_pair's_order": {"agree": 0, "disagree": 0, "too_close_to_tell": 1}, "mean_difference": 0.015, "mean_absolute_difference_as_percent_of_the_mean_size": 10.0, "mean_absolute_difference_in_changes_between_members_as_percent_of_their_mean_size": null}}}, {"quantity": "the reaction energy, in eV", "methods_and_checks": [{"for": ["Br", "Cl"], "about": "Plane-wave PAW DFT on slabs in the DFT code, with no zero-point terms. A learned potential proposed the structures, r²SCAN+rVV10 converged them, and any other method is a single point on those. For five abstractions of H from silanes and germane by H or Br atoms in the gas, whose measured activation energies are 0.03 to 0.22 eV, r²SCAN+rVV10 and HSE06-D3(BJ) gave no barrier, and CCSD(T) on r²SCAN+rVV10's paths was 67% too low, so all missed our mark. The highest step of one atom's removal didn't predict the measured activation energies of eight whole etches of Si and SiO₂, and missed our mark. Three of those, all by halogens or their atoms, had a stage for which no path to a stable product was found, and the other five were off by 0.8 eV on average (about 80%). RPBE has no dispersion term, so can put a state that dispersion binds, as it does a large adsorbed molecule, far too high. The methods' agreement is therefore also counted without it. A value “on a cluster” is a hybrid's on the slab, corrected to the named method on a cluster that is cut from it, and so isn't independent of that hybrid's."}, {"for": ["F"], "about": "Plane-wave PAW DFT on slabs in the DFT code, with no zero-point terms. A learned potential proposed the structures, r²SCAN+rVV10 converged them, and any other method is a single point on those. For five abstractions of H from silanes and germane by H or Br atoms in the gas, whose measured activation energies are 0.03 to 0.22 eV, r²SCAN+rVV10 and HSE06-D3(BJ) gave no barrier, and CCSD(T) on r²SCAN+rVV10's paths was 67% too low, so all missed our mark. The highest step of one atom's removal didn't predict the measured activation energies of eight whole etches of Si and SiO₂, and missed our mark. Three of those, all by halogens or their atoms, had a stage for which no path to a stable product was found, and the other five were off by 0.8 eV on average (about 80%). RPBE has no dispersion term, so can put a state that dispersion binds, as it does a large adsorbed molecule, far too high. The methods' agreement is therefore also counted without it."}], "members": [{"member": "Br", "note": "Its own record lists a doubt. Earlier steps left its group in a pit, and the value includes the relief of any strain there.", "r²SCAN+rVV10": -2.61, "HSE06-D3(BJ)": -2.73, "rev-vdW-DF2": -2.77, "RPBE": -3.97}, {"member": "Cl", "note": "Its own record lists a doubt. Earlier steps left its group in a pit, and the value includes the relief of any strain there.", "r²SCAN+rVV10": -3.28, "HSE06-D3(BJ)": -3.39, "rev-vdW-DF2": -3.44, "RPBE": -4.63}, {"member": "F", "note": "Its own record lists a doubt. Earlier steps left its group in a pit, and the value includes the relief of any strain there.", "r²SCAN+rVV10": -5.24, "HSE06-D3(BJ)": -5.27, "rev-vdW-DF2": -5.57, "RPBE": -6.58}], "agreement": {"margin": 0.03, "all methods but RPBE": {"on_each_member's_sign": {"agree": 3, "disagree": 0}, "on_each_pair's_order": {"agree": 3, "disagree": 0}}, "all methods": {"on_each_member's_sign": {"agree": 3, "disagree": 0}, "on_each_pair's_order": {"agree": 3, "disagree": 0}}, "HSE06-D3(BJ) against r²SCAN+rVV10": {"on_each_member's_sign": {"agree": 3, "disagree": 0}, "on_each_pair's_order": {"agree": 3, "disagree": 0}, "mean_difference": -0.0867, "mean_absolute_difference_as_percent_of_the_mean_size": 2.3, "mean_absolute_difference_in_changes_between_members_as_percent_of_their_mean_size": 3.4}, "rev-vdW-DF2 against r²SCAN+rVV10": {"on_each_member's_sign": {"agree": 3, "disagree": 0}, "on_each_pair's_order": {"agree": 3, "disagree": 0}, "mean_difference": -0.217, "mean_absolute_difference_as_percent_of_the_mean_size": 5.8, "mean_absolute_difference_in_changes_between_members_as_percent_of_their_mean_size": 6.5}, "RPBE against r²SCAN+rVV10": {"on_each_member's_sign": {"agree": 3, "disagree": 0}, "on_each_pair's_order": {"agree": 3, "disagree": 0}, "mean_difference": -1.35, "mean_absolute_difference_as_percent_of_the_mean_size": 36.4, "mean_absolute_difference_in_changes_between_members_as_percent_of_their_mean_size": 0.8}}}]}